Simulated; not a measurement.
{"step": "Ta(CH3)2* → Ta(CH2)(CH3)* + H*", "face": "TaSi₂(10-12)", "about": "Part of a network of reactions for the thermal atomic layer deposition of TaSi2 on itself. The slab was cut from the crystal at rev-vdW-DF2's lattice (a = 4.800, c = 6.586 Å), and is 7.6 Å thick, with its lowest 52% of atoms held and Si outermost. In rev-vdW-DF2 it had the lowest surface energy of 24 endings of 6 low-index faces that aren't polar, each in its smallest cell, at chemical potentials midway between those of the film's equilibria with its two neighbouring solids. In rev-vdW-DF2's tests of this slab with Cl, CO and an adatom, a finer k-mesh than the energies' moved an energy of adsorption by up to 0.009 eV (0.6%), a wider cell (where the site was the same) by 0.01 eV (0.7%), and more held layers by 0.06 eV (3.8%), where the percentages are of those energies' mean size.", "method": "Plane-wave PAW DFT in our DFT code. rev-vdW-DF2 made the structures and vibrations, from starts that learned potentials proposed, and r²SCAN+rVV10, optB88-vdW and RPBE are single points on those structures. optB88-vdW is close kin to rev-vdW-DF2, so their agreement shows little, and RPBE has no dispersion, so it binds large fragments too weakly. A star marks what is adsorbed. Each fragment is alone in its cell on a clean face, where a film that grows is crowded and rough. Energies are electronic, with no zero-point energy unless they say so. The slab is Ta27Si60, with its lowest 45 atoms held, in a cell of 1.53 nm² by 25 Å, with a dipole correction. Its k-mesh is 2×2 shifted for structures and 3×3 shifted for energies, which are extrapolated from a Gaussian smearing of 0.2 eV. Each energy had a search for lower electronic states. rev-vdW-DF2's also tested for a magnet, and the other methods have spin only where it found one. Wavenumbers are with the slab held still, so by the reduced mass the stretch of a bond to one of its atoms is too low, by up to about half where that atom is much the lighter. Reactants and products are each at their lowest found, and apart, from runs that aren't among those timed here. Atoms count as bonded within 1.22 times the sum of their covalent radii plus 0.1 Å, and hollows of different stacking aren't told apart.", "search": "The learned potential PET-MAD began 18 scans and 40 guesses with the bonds half made, and refined the lowest, which it also tried at 24 other places. Another learned potential climbed from 32 copies of the lowest tops. DFT tried 4 of the lowest paths, and a lower one may exist. Moves between sites and conformers are taken to be faster than the step. One calculator jumped between all these structures, which is the likely cause of any warning on its trajectory's energy.", "known_errors": ["Against 15 barriers of small molecules on Ru, Rh, Ir and NiAl, derived from measurements (three are those of functionals that match molecular beams, one of them RPBE), the mean absolute error was 0.41 eV (46% of the mean size) in rev-vdW-DF2, 0.50 (55%) in r²SCAN+rVV10, 0.35 (39%) in optB88-vdW and 0.16 (18%) in RPBE. On average rev-vdW-DF2 put the 7 from the gas 0.56 eV (77%) too low, the 5 splittings on the surface 0.29 eV (31%) too low and the 3 recombinations 0.28 eV (22%) too high. In rev-vdW-DF2, 29 differences between them of over 0.2 eV (0.87 on average) were 58% off, and 86% had the right sign. So rev-vdW-DF2 missed our pass mark (0.2 eV and 25%, with differences under 50% off and 85% right in sign). RPBE met it. Trends between faces are barely tested. No measured case had a halogen, a precursor or a large ligand, or was on Mo or a silicide.", "In all 26 whole reactions that were checked against tabulated enthalpies (of metal halides, carbonyls and RuO₄), all four methods put the way from the gaseous precursor to the film too far uphill, by a mean 1.6 to 1.9 eV a molecule (47% to 57% of the mean size). Their spread doesn't show this error, and how it's shared among the steps is unknown.", "A random 162 steps were searched again on PET-MAD alone, about three times as hard and from another seed. In rev-vdW-DF2 its top was over 0.1 eV lower (about 14% of a typical barrier) in 24, and that much higher in 11. Only 10 of the lower ones were converged saddles that lead to the products, and those were at most 0.5 eV lower.", "As a test of the program alone, VASP made r²SCAN+rVV10 single points on the same structures for 1099 steps of smaller fragments without spin. Its barriers differed from our DFT code's by a mean 0.004 eV (0.6% of their mean size), and by at most 0.03."], "outcome": "The top is a saddle that was converged on DFT's forces, with a negative curvature along its mode. DFT relaxations from its two sides gave the structures before and after it. Those could stop at 0.05 eV/Å, so either may be a shelf and no true minimum.", "top_above_the_reactants_eV": {"rev-vdW-DF2": 0.78, "r²SCAN+rVV10": 0.87, "optB88-vdW": 0.81, "RPBE": 0.81, "range": "0.09 eV, 11% of their mean size (0.09 eV without RPBE)"}, "reaction_energy_eV": {"rev-vdW-DF2": -0.38, "r²SCAN+rVV10": -0.56, "optB88-vdW": -0.37, "RPBE": -0.27, "range": "0.29 eV, 73% of their mean size (0.19 eV without RPBE)", "signs": "agree"}, "rates": {"about": "By transition-state theory, at kT/h over the highest in free energy of the top and the two sides, with no tunnelling, diffusion or count of equivalent paths. Where two fragments meet, a constant is per site, and is to be multiplied by both coverages. The adsorbate's atoms vibrate harmonically on a rigid slab, with imaginary modes and those under 50 cm⁻¹ raised to that, which understates the entropy of what is loosely bound.", "°C": [200, 300, 400], "forward": {"rev-vdW-DF2_zero_point_change_to_the_top_eV": -0.14, "rev-vdW-DF2_prefactor_over_the_top_at_300_°C_per_s": "9.3e+12", "log10_rate_constant_per_s": {"rev-vdW-DF2": [6.1, 7.4, 8.2], "r²SCAN+rVV10": [5.1, 6.5, 7.5], "optB88-vdW": [5.8, 7.1, 8.0], "RPBE": [5.7, 7.0, 8.0], "range": [1.0, 0.9, 0.7], "range_without_RPBE": [1.0, 0.9, 0.7]}}, "backward": {"rev-vdW-DF2_zero_point_change_to_the_top_eV": -0.03, "rev-vdW-DF2_prefactor_over_the_top_at_300_°C_per_s": "1.7e+13", "log10_rate_constant_per_s": {"rev-vdW-DF2": [1.2, 3.4, 4.9], "r²SCAN+rVV10": [-1.7, 0.9, 2.8], "optB88-vdW": [1.0, 3.2, 4.7], "RPBE": [1.9, 4.0, 5.4], "range": [3.6, 3.1, 2.6], "range_without_RPBE": [2.9, 2.5, 2.1]}}}, "in_rev-vdW-DF2": {"apart": {"Ta(CH3)2*": "Ta to 5 Si and 2 Ta; C to 1 Ta; H to 1 Ta", "Ta(CH2)(CH3)*": "Ta to 4 Si and 2 Ta; C to 1 Si and 1 Ta", "H*": "H to 1 Si and 1 Ta"}, "along_the_path": {"before": {"eV_against_the_top_on_the_structures_mesh": -0.69, "parting_C2–H5_Å": 1.14, "bonded": "Ta to 5 Si and 2 Ta; C to 1 Ta; H to 1 Ta"}, "top": {"eV_against_the_top_on_the_structures_mesh": 0.0, "parting_C2–H5_Å": 1.77, "bonded": "Ta to 5 Si and 2 Ta; C to 1 Ta; H to 1 Si and 1 Ta"}, "after": {"eV_against_the_top_on_the_structures_mesh": -0.06, "parting_C2–H5_Å": 2.2, "bonded": "Ta to 5 Si and 2 Ta; C to 1 Ta; H to 1 Si and 1 Ta"}}, "at_the_top": {"bonds_to_the_slab_Å": {"Ta1–Si(s)": [2.63, 2.64, 2.69, 2.76, 3.07], "Ta1–Ta(s)": [3.02, 3.43], "C2–Ta(s)": [2.4], "H5–Si(s)": [1.83], "H5–Ta(s)": [1.92]}, "own_bonds_Å": {"Ta1–C2": 2.15, "C2–H3": 1.1, "C2–H4": 1.1, "Ta1–C6": 2.18, "C6–H7": 1.11, "C6–H8": 1.1, "C6–H9": 1.1}, "bader_charge_e": 0.02, "bader_charges_e": {"Ta1": 1.44, "C2": -0.68, "H3": 0.01, "H4": 0.01, "H5": -0.28, "C6": -0.49, "H7": 0.0, "H8": 0.01, "H9": 0.0}, "work_function_eV": {"clean": 4.94, "with_it": 4.73}, "d_band_centre_of_the_bonded_atoms_when_clean_eV": 0.62, "largest_move_of_a_slab_atom_Å": 0.37, "wavenumbers_cm-1": "740i 59 75 94 114 120 138 196 318 388 480 506 536 554 658 851 889 1125 1336 1350 1365 1432 2895 2925 2963 2998 3000", "structure_Å": "Ta1 0.00 0.00 1.02; C2 -1.96 -0.56 1.69; H3 -2.51 0.23 2.23; H4 -2.05 -1.51 2.23; H5 -3.47 -1.04 0.90; C6 0.92 -0.02 3.00; H7 0.70 0.96 3.47; H8 0.52 -0.80 3.66; H9 2.02 -0.13 2.97; Si(s) -0.01 0.27 -1.60; Ta(s) 0.78 2.81 -0.77; Ta(s) -2.41 -0.68 -0.66; Si(s) 1.80 -1.27 -0.63; Si(s) 2.62 1.21 -0.04; Si(s) -0.44 -2.45 0.01; Si(s) -1.57 1.87 0.04; Si(s) -4.75 -1.91 -0.07"}}, "run_times": ["a search for a fragment's poses with the learned potential PET-MAD (96 atoms): 1,900 s on 16 vCPUs (Intel Xeon).", "a search for a step's saddles with the learned potential PET-MAD (96 atoms): 1,404 s on 16 vCPUs (AMD EPYC).", "rev-vdW-DF2 search for a saddle and its ends in our DFT code, with the learned potential PET-MAD choosing the steps, 2 runs (96 atoms): 1,275 to 1,607 s each on 16 vCPUs (AMD EPYC, Intel Xeon).", "rev-vdW-DF2 relaxation of a slab in our DFT code (87 atoms): 36 s on 16 vCPUs (AMD EPYC).", "rev-vdW-DF2 single point on a slab in our DFT code, with a search for lower electronic states, 3 runs (87 to 96 atoms): 24 to 493 s each on 16 vCPUs (AMD EPYC, Intel Xeon).", "r²SCAN+rVV10 single point on a slab in our DFT code, with a search for lower electronic states, 2 runs (87 to 96 atoms): 135 to 303 s each on 16 vCPUs (AMD EPYC).", "optB88-vdW single point on a slab in our DFT code, with a search for lower electronic states, 2 runs (87 to 96 atoms): 43 to 97 s each on 16 vCPUs (AMD EPYC).", "RPBE single point on a slab in our DFT code, with a search for lower electronic states, 2 runs (87 to 96 atoms): 48 to 80 s each on 16 vCPUs (AMD EPYC, Intel Xeon).", "searches for saddles and their ends with a learned potential, and not DFT (96 atoms): 7 s on one shared H100.", "rev-vdW-DF2 force constants of an adsorbate by finite differences in our DFT code, 2 runs (96 atoms): 878 to 1,065 s each on 16 vCPUs (Intel Xeon)."]}